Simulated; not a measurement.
{"material": "amorphous SiO₂/largely crystalline HfO₂ with an oxide layer of 75% W and 25% Y", "family": "dipole layers between amorphous silica and largely crystalline hafnia", "design": {"dopant": "Y", "codopant": "W", "share": 75}, "added_cations_1e14_per_cm2": {"W": 5.44, "Y": 1.81}, "method": "Learned potentials made this structure. NEP89 quenched the two films, and PET-MAD relaxed them, and then, with every mass set to 25 u, melted the middle of the stack at 5000 K, held it at 3200 K for 4.5 ps, cooled it to 1400 K in 9 ps and then to 100 K, and relaxed it. r²SCAN at 500 eV (PAW, Γ point, dipole correction) then relaxed it for up to 12 steps, towards 0.12 eV/Å. Atoms tagged 0 stayed where the potentials put them, and those tagged 2 moved as one body. The undoped stacks' and crystalline oxides' values were calculated beforehand in the DFT code, with the same PAW files. A threshold shift is the vacuum step of a blank, which is the same stack with a layer of HfO₂, less this stack's.", "check_against_measurements": "This method missed its check: for six elements, differences between mean shifts were 0.32 V off, where 0.25 was allowed and predicting no change gives 0.44. That supports a large change's direction, and not its size. The other quantities are unchecked. No measured shift was compared for W. Measured with Y alone, in other stacks: −0.14 V for 0.1 nm of its oxide, and −0.22 V for 0.7 nm (Zheng et al., IEEE Transactions on Electron Devices, 2022).", "limits": "There is no silicon channel, gate metal or fixed charge, and the layer was put at the interface by hand. The potentials have no explicit long-range electrostatics. PET-MAD's energies favour large dipoles more than r²SCAN's do, so it probably exaggerates differences between layers. The slab's free faces can set its gap. The melt's height is fixed by an assumed volume for each oxide, which the added thickness mostly repeats.", "note": "This is one small glass. Its step scatters from glass to glass by 0.6 to 1.2 V, depending on the layer, so only the mean of many is a prediction. A state's shares are as the DFT code divides it among the atoms, and another division would give other shares.", "zero_of_the_shifts": "The blank only adds HfO₂ to HfO₂, which should shift nothing, yet its vacuum step lies 0.26 ± 0.05 V from that of the stack with no layer, for an unknown cause. So the zero of these shifts is unsure by about that much, and those from the blank were mostly more negative than the measured ones. This layer's mean shift is negative from the blank and positive from the stack with no layer, so the calculation doesn't show which way it moves a threshold.", "threshold_shift_of_all_cells_V": {"mean": -0.235, "standard_error": 0.076, "cells": 127, "mean_from_the_stack_with_no_layer": 0.027}, "r2SCAN": {"vacuum_step_hafnia_less_silica_eV": -2.129, "slab_gap_eV": 2.997, "highest_filled_state_shares": {"Si": 0.03, "O": 0.95, "Hf": 0.0, "W": 0.01, "Y": 0.01}, "lowest_empty_state_shares": {"Si": 0.01, "O": 0.39, "Hf": 0.04, "W": 0.55, "Y": 0.01}, "threshold_shift_V": 0.435, "largest_force_left_eV_per_angstrom": 0.107, "dopants": {"W": {"effective_coordination_number": 4.65, "oxygen_bond_angstrom": 1.844, "share_of_its_oxygens_on_Si": 0.37, "share_of_its_oxygens_on_Hf": 0.26}, "Y": {"effective_coordination_number": 5.07, "oxygen_bond_angstrom": 2.252, "share_of_its_oxygens_on_Si": 0.5, "share_of_its_oxygens_on_Hf": 0.33}}, "Si_O_Si_bridges": 40, "oxygens_on_one_Si": 16, "O_O_bonds": 0}, "structure_from_the_learned_potentials": {"cell_angstrom": [10.5, 10.5, 30.0], "elements": "Si O O O O O Si O O O O O Si Si O Si O O O Si O O O Si O Si Si Si O O Si Si O Si Si Si O O O Si Si O Si O O Si O O O O O Si O Si O O O O Si O Si O Si O O O O O O O O O O O O O O O Hf Hf O O O O O Hf Hf Hf Hf O O O O O O O Hf O Hf Hf O Hf O Hf Hf O O O O O Hf O O O O O O Hf O O O Hf O O Hf Hf O Hf O O Hf O Hf Hf O Hf O O O O O O Hf Hf O O O O O O W O O Y W O O O O W O O W O O O O O W W Y O O", "tags": "11011111001111111000010010000111011000100000100000101010101000101110011111122212122121211121221121222221222111211212211212111112221221221112221111111111111111111111111111111", "positions_angstrom": [[0.143, 0.952, 11.413], [2.975, 5.836, 12.826], [5.498, 1.942, 7.619], [5.329, 8.131, 11.892], [10.345, 9.848, 11.291], [3.83, 7.463, 9.88], [2.529, 6.755, 9.254], [9.455, 2.026, 15.489], [8.62, 5.064, 6.52], [3.021, 6.167, 7.826], [1.739, 1.115, 11.382], [8.352, 5.29, 11.672], [5.373, 7.706, 10.369], [7.944, 5.162, 13.256], [8.64, 6.401, 14.109], [9.94, 8.342, 11.77], [6.359, 6.395, 10.346], [2.45, 4.68, 5.617], [6.457, 4.384, 7.848], [3.416, 8.642, 6.08], [3.221, 0.674, 7.259], [8.421, 5.819, 8.988], [1.993, 8.897, 6.876], [6.089, 3.212, 6.797], [0.683, 7.281, 12.009], [8.752, 9.887, 7.142], [2.376, 6.126, 6.311], [6.188, 8.374, 7.631], [5.011, 3.895, 5.794], [3.793, 1.659, 9.761], [1.603, 5.916, 11.895], [3.238, 1.677, 11.296], [9.232, 0.253, 5.842], [7.983, 6.302, 10.468], [9.84, 2.68, 14.03], [0.744, 7.982, 7.403], [3.233, 3.182, 7.612], [9.786, 8.64, 7.314], [1.197, 7.667, 8.942], [7.53, 5.58, 7.635], [8.826, 3.444, 6.421], [0.48, 1.343, 7.46], [0.002, 1.269, 5.9], [3.533, 9.895, 5.05], [1.992, 5.688, 10.34], [3.462, 3.5, 6.013], [7.404, 2.807, 5.949], [4.726, 8.61, 7.014], [8.807, 0.345, 8.461], [3.287, 2.171, 5.106], [3.41, 4.604, 15.016], [3.953, 1.818, 8.161], [10.04, 1.646, 12.778], [2.821, 0.724, 5.653], [1.959, 1.668, 17.313], [9.991, 2.781, 5.493], [5.841, 1.044, 14.35], [9.069, 2.975, 7.963], [6.346, 6.775, 16.974], [6.768, 6.92, 7.213], [9.789, 1.638, 8.52], [0.836, 6.633, 6.473], [3.379, 5.782, 16.151], [7.237, 9.408, 6.968], [3.198, 3.222, 11.909], [10.146, 1.765, 10.09], [0.972, 4.546, 12.514], [3.229, 7.18, 5.399], [1.272, 0.677, 5.139], [9.251, 8.682, 13.226], [8.711, 3.796, 13.739], [6.061, 8.655, 9.224], [1.01, 7.11, 19.028], [0.936, 5.372, 20.963], [6.175, 5.509, 20.607], [10.041, 5.348, 24.901], [1.984, 5.354, 24.94], [7.552, 3.606, 23.132], [2.419, 1.809, 19.595], [0.836, 0.098, 24.521], [1.108, 0.097, 19.384], [10.079, 3.598, 22.943], [1.985, 8.847, 24.94], [7.326, 1.497, 17.077], [4.786, 5.36, 24.882], [10.295, 0.222, 20.904], [3.417, 8.852, 23.405], [2.451, 5.29, 19.606], [7.798, 5.234, 19.275], [3.622, 8.85, 21.303], [4.787, 1.859, 24.883], [0.218, 10.381, 16.385], [10.078, 7.1, 22.944], [4.827, 7.104, 22.923], [1.039, 1.915, 21.094], [6.056, 1.826, 20.609], [8.669, 5.356, 23.428], [6.397, 10.488, 19.141], [8.669, 1.856, 23.428], [0.837, 7.1, 24.522], [7.554, 7.108, 23.132], [6.077, 0.108, 24.515], [4.786, 8.857, 24.879], [2.295, 8.878, 19.622], [0.838, 3.599, 24.522], [2.298, 0.1, 23.122], [4.826, 3.603, 22.927], [3.674, 3.644, 19.488], [2.17, 8.981, 17.421], [6.141, 8.727, 20.917], [6.079, 3.607, 24.515], [9.248, 3.957, 19.04], [3.529, 7.108, 19.41], [7.226, 5.357, 24.945], [3.682, 1.791, 21.286], [2.301, 3.603, 23.125], [10.042, 8.856, 24.9], [0.978, 6.946, 16.975], [4.899, 6.318, 16.318], [1.988, 1.849, 24.94], [6.511, 3.579, 19.076], [6.079, 7.107, 24.512], [8.903, 5.293, 21.275], [6.973, 7.645, 15.714], [7.572, 8.777, 19.434], [10.237, 7.041, 20.791], [2.077, 10.448, 14.673], [3.418, 1.852, 23.408], [7.229, 1.859, 24.95], [7.55, 0.109, 23.133], [5.122, 3.662, 20.814], [7.226, 8.859, 24.946], [3.417, 5.355, 23.408], [4.996, 0.035, 20.814], [2.298, 7.103, 23.12], [8.668, 8.858, 23.426], [0.882, 8.738, 21.069], [9.024, 1.825, 21.231], [8.745, 7.077, 19.373], [4.825, 0.106, 22.926], [10.046, 1.849, 24.896], [10.077, 0.096, 22.941], [4.924, 7.107, 20.831], [10.244, 3.56, 20.778], [8.858, 9.093, 21.073], [10.451, 5.387, 16.724], [6.207, 7.622, 18.371], [2.437, 6.947, 15.561], [3.699, 5.371, 21.316], [3.594, 0.009, 19.383], [2.473, 3.779, 13.593], [7.286, 5.547, 17.354], [1.23, 3.545, 19.181], [4.84, 6.932, 13.538], [9.1, 0.522, 16.802], [4.007, 0.302, 16.154], [8.626, 9.669, 17.969], [2.577, 5.364, 17.491], [3.176, 2.242, 14.176], [8.625, 8.13, 14.884], [4.74, 1.903, 17.961], [4.558, 9.111, 14.157], [2.227, 0.058, 16.444], [9.702, 1.556, 18.125], [0.856, 3.251, 14.522], [4.09, 0.71, 12.276], [8.273, 9.881, 15.317], [6.378, 5.404, 13.487], [6.326, 1.796, 18.544], [4.302, 0.359, 14.155], [0.194, 3.362, 17.206], [8.808, 7.691, 10.807], [9.978, 7.939, 15.973]]}, "structure_after_r2SCAN": {"cell_angstrom": [10.5, 10.5, 30.0], "elements": "Si O O O O O Si O O O O O Si Si O Si O O O Si O O O Si O Si Si Si O O Si Si O Si Si Si O O O Si Si O Si O O Si O O O O O Si O Si O O O O Si O Si O Si O O O O O O O O O O O O O O O Hf Hf O O O O O Hf Hf Hf Hf O O O O O O O Hf O Hf Hf O Hf O Hf Hf O O O O O Hf O O O O O O Hf O O O Hf O O Hf Hf O Hf O O Hf O Hf Hf O Hf O O O O O O Hf Hf O O O O O O W O O Y W O O O O W O O W O O O O O W W Y O O", "tags": "11011111001111111000010010000111011000100000100000101010101000101110011111122212122121211121221121222221222111211212211212111112221221221112221111111111111111111111111111111", "positions_angstrom": [[0.166, 0.898, 11.368], [2.942, 5.753, 12.78], [5.498, 1.942, 7.619], [5.409, 8.104, 11.872], [10.422, 9.789, 11.213], [3.828, 7.457, 9.905], [2.535, 6.759, 9.246], [9.329, 1.969, 15.349], [8.62, 5.064, 6.52], [3.021, 6.167, 7.826], [1.752, 1.123, 11.411], [8.347, 5.242, 11.589], [5.387, 7.69, 10.346], [7.904, 5.106, 13.154], [8.588, 6.373, 13.98], [9.964, 8.307, 11.703], [6.368, 6.38, 10.28], [2.45, 4.68, 5.617], [6.457, 4.384, 7.848], [3.416, 8.642, 6.08], [3.221, 0.674, 7.259], [8.457, 5.818, 8.954], [1.993, 8.897, 6.876], [6.089, 3.212, 6.797], [0.664, 7.207, 11.978], [8.752, 9.887, 7.142], [2.376, 6.126, 6.311], [6.188, 8.374, 7.631], [5.011, 3.895, 5.794], [3.804, 1.619, 9.745], [1.59, 5.85, 11.837], [3.259, 1.642, 11.264], [9.232, 0.253, 5.842], [7.988, 6.288, 10.419], [9.777, 2.617, 13.91], [0.744, 7.982, 7.403], [3.233, 3.182, 7.612], [9.786, 8.64, 7.314], [1.208, 7.677, 8.945], [7.53, 5.58, 7.635], [8.826, 3.444, 6.421], [0.48, 1.343, 7.46], [0.002, 1.269, 5.9], [3.533, 9.895, 5.05], [1.995, 5.652, 10.289], [3.462, 3.5, 6.013], [7.404, 2.807, 5.949], [4.726, 8.61, 7.014], [8.807, 0.345, 8.461], [3.287, 2.171, 5.106], [3.355, 4.434, 14.918], [3.953, 1.818, 8.161], [9.988, 1.552, 12.706], [2.821, 0.724, 5.653], [1.782, 1.607, 17.087], [9.991, 2.781, 5.493], [5.88, 0.938, 14.261], [9.069, 2.975, 7.963], [6.17, 6.744, 16.693], [6.768, 6.92, 7.213], [9.789, 1.638, 8.52], [0.836, 6.633, 6.473], [3.219, 5.697, 15.944], [7.237, 9.408, 6.968], [3.273, 3.192, 11.855], [10.185, 1.747, 10.074], [0.972, 4.436, 12.385], [3.229, 7.18, 5.399], [1.272, 0.677, 5.139], [9.268, 8.695, 13.151], [8.667, 3.743, 13.624], [6.059, 8.661, 9.219], [0.79, 7.014, 18.776], [0.695, 5.305, 20.719], [5.935, 5.478, 20.318], [9.783, 5.283, 24.616], [1.726, 5.289, 24.655], [7.294, 3.541, 22.847], [2.178, 1.732, 19.323], [0.578, 0.033, 24.236], [0.895, 0.006, 19.126], [9.82, 3.532, 22.659], [1.727, 8.782, 24.655], [7.19, 1.477, 16.87], [4.527, 5.295, 24.597], [10.026, 0.156, 20.6], [3.158, 8.788, 23.121], [2.22, 5.219, 19.369], [7.583, 5.179, 18.999], [3.365, 8.797, 21.019], [4.529, 1.794, 24.599], [0.054, 10.325, 16.263], [9.82, 7.035, 22.659], [4.569, 7.04, 22.638], [0.77, 1.831, 20.805], [5.801, 1.77, 20.353], [8.411, 5.29, 23.143], [6.156, 10.442, 18.891], [8.41, 1.791, 23.143], [0.578, 7.035, 24.238], [7.296, 7.042, 22.848], [5.819, 0.043, 24.231], [4.528, 8.792, 24.595], [2.063, 8.798, 19.358], [0.579, 3.534, 24.238], [2.04, 0.035, 22.837], [4.568, 3.538, 22.642], [3.469, 3.576, 19.226], [2.011, 8.863, 17.165], [5.883, 8.67, 20.651], [5.82, 3.542, 24.23], [9.061, 3.948, 18.744], [3.313, 7.038, 19.132], [6.968, 5.292, 24.66], [3.418, 1.699, 21.006], [2.042, 3.538, 22.84], [9.783, 8.791, 24.615], [0.81, 6.859, 16.72], [4.718, 6.296, 16.061], [1.729, 1.784, 24.655], [6.325, 3.521, 18.868], [5.82, 7.042, 24.227], [8.648, 5.216, 20.992], [6.761, 7.588, 15.398], [7.332, 8.716, 19.204], [9.999, 6.973, 20.518], [1.862, 10.276, 14.505], [3.159, 1.787, 23.123], [6.97, 1.794, 24.665], [7.292, 0.044, 22.849], [4.905, 3.626, 20.54], [6.967, 8.794, 24.661], [3.158, 5.29, 23.123], [4.742, -0.018, 20.529], [2.039, 7.038, 22.836], [8.41, 8.793, 23.142], [0.629, 8.661, 20.788], [8.759, 1.765, 20.945], [8.506, 7.029, 19.115], [4.567, 0.041, 22.642], [9.787, 1.784, 24.612], [9.818, 0.031, 22.656], [4.683, 7.052, 20.563], [10.0, 3.493, 20.492], [8.6, 9.008, 20.85], [10.288, 5.316, 16.438], [6.016, 7.613, 18.061], [2.261, 6.814, 15.303], [3.463, 5.309, 21.044], [3.376, -0.059, 19.072], [2.429, 3.671, 13.486], [7.089, 5.504, 17.074], [1.027, 3.489, 18.948], [4.848, 6.883, 13.478], [8.956, 0.497, 16.672], [3.853, 0.254, 15.978], [8.486, 9.695, 17.9], [2.408, 5.282, 17.271], [3.05, 2.086, 14.059], [8.49, 8.112, 14.718], [4.574, 1.897, 17.659], [4.503, 9.064, 14.069], [2.061, -0.034, 16.228], [9.562, 1.543, 17.985], [0.776, 3.189, 14.428], [4.133, 0.66, 12.198], [8.108, 9.836, 15.223], [6.336, 5.312, 13.376], [6.131, 1.746, 18.297], [4.32, 0.314, 14.068], [0.069, 3.314, 16.946], [8.801, 7.675, 10.772], [9.757, 7.898, 15.908]]}, "run_times": ["melt and quench of 2 cells with the learned potential PET-MAD, 64 runs (173 atoms): 2,105 to 6,368 s each on 4 vCPUs (AMD EPYC, Intel Xeon).", "r²SCAN relaxation, 128 runs (173 atoms): 142 to 796 s each on 16 vCPUs (AMD EPYC, Intel Xeon).", "HSE06 single point, 4 runs (173 atoms): 520 to 941 s each on 16 vCPUs (AMD EPYC, Intel Xeon)."]}